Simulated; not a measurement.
{"material": "amorphous B₂Si₂O₇ on 4H-SiC", "family": "amorphous insulators on GaN and silicon carbide", "design": {"channel": "4H-SiC", "host": "B", "guest": "Si", "share": 0.5, "nitrogen": 0}, "what": "one periodic stack of amorphous B₂Si₂O₇ and 4H-SiC(0001), with two interfaces", "formula": "B20C120H24O82Si140", "method": "Quenched from the melt with the learned potential PET-MAD, and partly relaxed in r²SCAN with the channel's inner planes held. The barriers use this stack's line-up, HSE06 edges for the channel, and dielectric-dependent PBE0 edges for the vibrating glass. The channel is two mirrored halves, whose backs are capped with hydrogen and face each other across a gap.", "check_against_measurements": {"summary": "Barriers for holes were compared with 18 photoemission values from three groups, mostly of simple oxides on GaN. A change of insulator within one group's values was 0.63 eV off, against 1.03 eV for predicting no change, but among the metal oxides alone it was hardly better than predicting no change. Barriers for electrons failed the same check (1.6 eV off, no better than no change), and oxynitrides, the interface's own dipole and the other properties are unchecked.", "properties": {"barrier for holes": {"bar": "missed, with an error in a change of 0.63 eV, where 0.5 was allowed and predicting no change gives 1.03", "least_change_taken_as_resolved": "0.65 eV"}}, "failed": {"barrier for electrons": "an error in a change of 1.63 eV, against a bar of 0.50 and 1.60 for predicting no change"}}, "known_limit": "Against 12 measured cases on GaN and SiC, ten of this method's conduction edges were within about 0.8 eV, as often high as low. MgO's was about 3 eV too low, and that of an oxide of Al and Ti 1.5 eV too high. So a change in the barrier for electrons between insulators was no better than predicting none.", "caveats": ["By our own rule, a cell is partly crystallised if its cations' strongest Bragg peak is over half a perfect crystal's. Glassy ones have 0.15 to 0.4 of it, and some lie between.", "The hybrid's gaps of these glasses can miss those of real films by about 2 eV either way. Silica's is 9.9 eV against a measured 8.9 (Afanas'ev and Stesmans, 2000), and MgO's barriers on GaN are 2.3 eV for holes and 0.1 for electrons, against a measured 1.2 and 2.8 (Supardan and colleagues, 2019)."], "against_photoemission": "This very pair wasn't compared. In the check's SiO₂ on 4H-SiC, the insulator's conduction edge over the channel's valence edge is 0.13 eV above one group's measured value, and the barrier for holes is 0.88 eV above one group's measured value. This design may miss by another amount.", "quench_ps": 13.8, "partly_crystallised": false, "strongest_bragg_peak_of_the_cations": 0.228, "barriers_ev": {"electrons": 3.416, "holes": 3.872}, "r2scan_gap_at_one_k_point_ev": 3.055, "largest_force_left_ev_angstrom": 0.076, "structure_from_learned_potential": {"lattice_angstrom": [[9.228, 5.328, 0.0], [-9.228, 5.328, 0.0], [0.0, 0.0, 44.845]], "sites_fractional": [["Si", 0.0006, 0.4986, 0.6097], ["Si", 0.1688, 0.8355, 0.6105], ["Si", 0.0065, 0.0062, 0.613], ["Si", 0.1756, 0.3388, 0.6124], ["Si", 0.3353, 0.6761, 0.6113], ["Si", 0.3377, 0.1699, 0.6091], ["Si", 0.5048, 0.5105, 0.6111], ["Si", 0.6676, 0.8326, 0.6093], ["Si", 0.5004, 0.0095, 0.6102], ["Si", 0.6706, 0.3412, 0.6093], ["Si", 0.8326, 0.6618, 0.6106], ["Si", 0.8316, 0.1665, 0.6141], ["C", 0.1668, 0.668, 0.5967], ["C", 0.3327, 0.0014, 0.5954], ["C", 0.1704, 0.1708, 0.5974], ["C", 0.3367, 0.5082, 0.5977], ["C", 0.5025, 0.8408, 0.5973], ["C", 0.5024, 0.3408, 0.5968], ["C", 0.6709, 0.6688, 0.5956], ["C", 0.8365, 0.003, 0.5989], ["C", 0.6703, 0.1721, 0.5974], ["C", 0.8377, 0.5017, 0.5951], ["C", 0.0001, 0.8351, 0.5989], ["C", 0.0023, 0.3306, 0.5987], ["Si", 0.1667, 0.6668, 0.5547], ["Si", 0.333, 0.9998, 0.5542], ["Si", 0.167, 0.1674, 0.5552], ["Si", 0.3337, 0.5015, 0.5553], ["Si", 0.5, 0.8345, 0.555], ["Si", 0.5004, 0.3351, 0.5548], ["Si", 0.6673, 0.6665, 0.5543], ["Si", 0.8344, 0.0011, 0.5557], ["Si", 0.6678, 0.1676, 0.5551], ["Si", 0.8341, 0.5003, 0.554], ["Si", 0.9998, 0.8338, 0.5556], ["Si", 0.0, 0.332, 0.5557], ["C", 0.1667, 0.5, 0.541], ["C", 0.3333, 0.8333, 0.541], ["C", 0.1667, 1.0, 0.541], ["C", 0.3333, 0.3333, 0.541], ["C", 0.5, 0.6667, 0.541], ["C", 0.5, 0.1667, 0.541], ["C", 0.6667, 0.5, 0.541], ["C", 0.8333, 0.8333, 0.541], ["C", 0.6667, 1.0, 0.541], ["C", 0.8333, 0.3333, 0.541], ["C", 0.0, 0.6667, 0.541], ["C", 0.0, 0.1667, 0.541], ["Si", 0.1667, 0.5, 0.4988], ["Si", 0.3333, 0.8333, 0.4988], ["Si", 0.1667, 1.0, 0.4988], ["Si", 0.3333, 0.3333, 0.4988], ["Si", 0.5, 0.6667, 0.4988], ["Si", 0.5, 0.1667, 0.4988], ["Si", 0.6667, 0.5, 0.4988], ["Si", 0.8333, 0.8333, 0.4988], ["Si", 0.6667, 1.0, 0.4988], ["Si", 0.8333, 0.3333, 0.4988], ["Si", 0.0, 0.6667, 0.4988], ["Si", 0.0, 0.1667, 0.4988], ["C", 0.1667, 0.6667, 0.4847], ["C", 0.3333, 0.0, 0.4847], ["C", 0.1667, 0.1667, 0.4847], ["C", 0.3333, 0.5, 0.4847], ["C", 0.5, 0.8333, 0.4847], ["C", 0.5, 0.3333, 0.4847], ["C", 0.6667, 0.6667, 0.4847], ["C", 0.8333, 0.0, 0.4847], ["C", 0.6667, 0.1667, 0.4847], ["C", 0.8333, 0.5, 0.4847], ["C", 0.0, 0.8333, 0.4847], ["C", 0.0, 0.3333, 0.4847], ["Si", 0.1667, 0.6667, 0.4426], ["Si", 0.3333, 0.0, 0.4426], ["Si", 0.1667, 0.1667, 0.4426], ["Si", 0.3333, 0.5, 0.4426], ["Si", 0.5, 0.8333, 0.4426], ["Si", 0.5, 0.3333, 0.4426], ["Si", 0.6667, 0.6667, 0.4426], ["Si", 0.8333, 0.0, 0.4426], ["Si", 0.6667, 0.1667, 0.4426], ["Si", 0.8333, 0.5, 0.4426], ["Si", 0.0, 0.8333, 0.4426], ["Si", 0.0, 0.3333, 0.4426], ["C", 1.0, 0.5, 0.4287], ["C", 0.1667, 0.8333, 0.4287], ["C", 0.0, 0.0, 0.4287], ["C", 0.1667, 0.3333, 0.4287], ["C", 0.3333, 0.6667, 0.4287], ["C", 0.3333, 0.1667, 0.4287], ["C", 0.5, 0.5, 0.4287], ["C", 0.6667, 0.8333, 0.4287], ["C", 0.5, 1.0, 0.4287], ["C", 0.6667, 0.3333, 0.4287], ["C", 0.8333, 0.6667, 0.4287], ["C", 0.8333, 0.1667, 0.4287], ["Si", 1.0, 0.5, 0.3865], ["Si", 0.1667, 0.8333, 0.3865], ["Si", 0.0, 0.0, 0.3865], ["Si", 0.1667, 0.3333, 0.3865], ["Si", 0.3333, 0.6667, 0.3865], ["Si", 0.3333, 0.1667, 0.3865], ["Si", 0.5, 0.5, 0.3865], ["Si", 0.6667, 0.8333, 0.3865], ["Si", 0.5, 1.0, 0.3865], ["Si", 0.6667, 0.3333, 0.3865], ["Si", 0.8333, 0.6667, 0.3865], ["Si", 0.8333, 0.1667, 0.3865], ["C", 0.1667, 0.6667, 0.3724], ["C", 0.3333, 0.0, 0.3724], ["C", 0.1667, 0.1667, 0.3724], ["C", 0.3333, 0.5, 0.3724], ["C", 0.5, 0.8333, 0.3724], ["C", 0.5, 0.3333, 0.3724], ["C", 0.6667, 0.6667, 0.3724], ["C", 0.8333, 0.0, 0.3724], ["C", 0.6667, 0.1667, 0.3724], ["C", 0.8333, 0.5, 0.3724], ["C", 0.0, 0.8333, 0.3724], ["C", 0.0, 0.3333, 0.3724], ["H", 0.1667, 0.6667, 0.3486], ["H", 0.3333, 0.0, 0.3486], ["H", 0.1667, 0.1667, 0.3486], ["H", 0.3333, 0.5, 0.3486], ["H", 0.5, 0.8333, 0.3486], ["H", 0.5, 0.3333, 0.3486], ["H", 0.6667, 0.6667, 0.3486], ["H", 0.8333, 0.0, 0.3486], ["H", 0.6667, 0.1667, 0.3486], ["H", 0.8333, 0.5, 0.3486], ["H", 0.0, 0.8333, 0.3486], ["H", 0.0, 0.3333, 0.3486], ["Si", 0.0095, 0.5011, 0.9997], ["Si", 0.1639, 0.8325, 0.999], ["Si", 0.0012, 0.0049, 0.0017], ["Si", 0.1667, 0.327, 0.0019], ["Si", 0.3325, 0.6715, 0.0021], ["Si", 0.3293, 0.1604, 0.0009], ["Si", 0.4869, 0.4948, 0.9978], ["Si", 0.664, 0.8328, 0.0], ["Si", 0.5009, 0.9996, 0.0015], ["Si", 0.6654, 0.3332, 0.9991], ["Si", 0.8263, 0.6697, 0.9975], ["Si", 0.8326, 0.1743, 0.9988], ["C", 0.1653, 0.6696, 0.0151], ["C", 0.3318, 0.9963, 0.0141], ["C", 0.1679, 0.1655, 0.0166], ["C", 0.3281, 0.4994, 0.0143], ["C", 0.5012, 0.8341, 0.015], ["C", 0.4977, 0.3329, 0.0124], ["C", 0.6587, 0.6619, 0.013], ["C", 0.8309, 0.0032, 0.0129], ["C", 0.6663, 0.1691, 0.0144], ["C", 0.8362, 0.503, 0.0109], ["C", 0.9962, 0.8328, 0.0129], ["C", 0.0012, 0.3318, 0.0142], ["Si", 0.166, 0.6673, 0.0566], ["Si", 0.3327, 0.999, 0.0562], ["Si", 0.167, 0.1665, 0.0574], ["Si", 0.3327, 0.4998, 0.0563], ["Si", 0.5006, 0.8335, 0.0567], ["Si", 0.4998, 0.3337, 0.0555], ["Si", 0.6649, 0.6652, 0.0555], ["Si", 0.8327, 0.001, 0.0557], ["Si", 0.6669, 0.1673, 0.0562], ["Si", 0.8341, 0.5011, 0.055], ["Si", 0.9991, 0.8326, 0.0556], ["Si", 0.0001, 0.3328, 0.0563], ["C", 0.1667, 0.5, 0.0701], ["C", 0.3333, 0.8333, 0.0701], ["C", 0.1667, 1.0, 0.0701], ["C", 0.3333, 0.3333, 0.0701], ["C", 0.5, 0.6667, 0.0701], ["C", 0.5, 0.1667, 0.0701], ["C", 0.6667, 0.5, 0.0701], ["C", 0.8333, 0.8333, 0.0701], ["C", 0.6667, 1.0, 0.0701], ["C", 0.8333, 0.3333, 0.0701], ["C", 0.0, 0.6667, 0.0701], ["C", 0.0, 0.1667, 0.0701], ["Si", 0.1667, 0.5, 0.1123], ["Si", 0.3333, 0.8333, 0.1123], ["Si", 0.1667, 1.0, 0.1123], ["Si", 0.3333, 0.3333, 0.1123], ["Si", 0.5, 0.6667, 0.1123], ["Si", 0.5, 0.1667, 0.1123], ["Si", 0.6667, 0.5, 0.1123], ["Si", 0.8333, 0.8333, 0.1123], ["Si", 0.6667, 1.0, 0.1123], ["Si", 0.8333, 0.3333, 0.1123], ["Si", 0.0, 0.6667, 0.1123], ["Si", 0.0, 0.1667, 0.1123], ["C", 0.1667, 0.6667, 0.1264], ["C", 0.3333, 0.0, 0.1264], ["C", 0.1667, 0.1667, 0.1264], ["C", 0.3333, 0.5, 0.1264], ["C", 0.5, 0.8333, 0.1264], ["C", 0.5, 0.3333, 0.1264], ["C", 0.6667, 0.6667, 0.1264], ["C", 0.8333, 0.0, 0.1264], ["C", 0.6667, 0.1667, 0.1264], ["C", 0.8333, 0.5, 0.1264], ["C", 0.0, 0.8333, 0.1264], ["C", 0.0, 0.3333, 0.1264], ["Si", 0.1667, 0.6667, 0.1684], ["Si", 0.3333, 0.0, 0.1684], ["Si", 0.1667, 0.1667, 0.1684], ["Si", 0.3333, 0.5, 0.1684], ["Si", 0.5, 0.8333, 0.1684], ["Si", 0.5, 0.3333, 0.1684], ["Si", 0.6667, 0.6667, 0.1684], ["Si", 0.8333, 0.0, 0.1684], ["Si", 0.6667, 0.1667, 0.1684], ["Si", 0.8333, 0.5, 0.1684], ["Si", 0.0, 0.8333, 0.1684], ["Si", 0.0, 0.3333, 0.1684], ["C", 1.0, 0.5, 0.1824], ["C", 0.1667, 0.8333, 0.1824], ["C", 0.0, 0.0, 0.1824], ["C", 0.1667, 0.3333, 0.1824], ["C", 0.3333, 0.6667, 0.1824], ["C", 0.3333, 0.1667, 0.1824], ["C", 0.5, 0.5, 0.1824], ["C", 0.6667, 0.8333, 0.1824], ["C", 0.5, 1.0, 0.1824], ["C", 0.6667, 0.3333, 0.1824], ["C", 0.8333, 0.6667, 0.1824], ["C", 0.8333, 0.1667, 0.1824], ["Si", 1.0, 0.5, 0.2246], ["Si", 0.1667, 0.8333, 0.2246], ["Si", 0.0, 0.0, 0.2246], ["Si", 0.1667, 0.3333, 0.2246], ["Si", 0.3333, 0.6667, 0.2246], ["Si", 0.3333, 0.1667, 0.2246], ["Si", 0.5, 0.5, 0.2246], ["Si", 0.6667, 0.8333, 0.2246], ["Si", 0.5, 1.0, 0.2246], ["Si", 0.6667, 0.3333, 0.2246], ["Si", 0.8333, 0.6667, 0.2246], ["Si", 0.8333, 0.1667, 0.2246], ["C", 0.1667, 0.6667, 0.2386], ["C", 0.3333, 0.0, 0.2386], ["C", 0.1667, 0.1667, 0.2386], ["C", 0.3333, 0.5, 0.2386], ["C", 0.5, 0.8333, 0.2386], ["C", 0.5, 0.3333, 0.2386], ["C", 0.6667, 0.6667, 0.2386], ["C", 0.8333, 0.0, 0.2386], ["C", 0.6667, 0.1667, 0.2386], ["C", 0.8333, 0.5, 0.2386], ["C", 0.0, 0.8333, 0.2386], ["C", 0.0, 0.3333, 0.2386], ["H", 0.1667, 0.6667, 0.2625], ["H", 0.3333, 0.0, 0.2625], ["H", 0.1667, 0.1667, 0.2625], ["H", 0.3333, 0.5, 0.2625], ["H", 0.5, 0.8333, 0.2625], ["H", 0.5, 0.3333, 0.2625], ["H", 0.6667, 0.6667, 0.2625], ["H", 0.8333, 0.0, 0.2625], ["H", 0.6667, 0.1667, 0.2625], ["H", 0.8333, 0.5, 0.2625], ["H", 0.0, 0.8333, 0.2625], ["H", 0.0, 0.3333, 0.2625], ["O", 0.4457, 0.4508, 0.8806], ["O", 0.9514, 0.5554, 0.7306], ["O", 0.0893, 0.0512, 0.7633], ["Si", 0.4995, 0.1347, 0.863], ["B", 0.8091, 0.4615, 0.8917], ["Si", 0.1504, 0.8037, 0.9262], ["O", 0.9755, 0.7561, 0.7588], ["O", 0.5336, 0.3733, 0.7767], ["Si", 0.5439, 0.5291, 0.7803], ["O", 0.1259, 0.6245, 0.6864], ["O", 0.9223, 0.3177, 0.8276], ["O", 0.5108, 0.7608, 0.8306], ["B", 0.7089, 0.0068, 0.78], ["B", 0.1315, 0.1501, 0.8414], ["O", 0.2245, 0.2038, 0.8646], ["O", 0.3275, 0.6849, 0.9664], ["O", 0.7742, 0.2099, 0.701], ["Si", 0.6385, 0.3083, 0.782], ["O", 0.6704, 0.2278, 0.8558], ["O", 0.3024, 0.1373, 0.965], ["O", 0.4519, 0.2111, 0.8882], ["O", 0.0045, 0.7954, 0.9136], ["O", 0.6793, 0.3622, 0.6455], ["O", 0.664, 0.8301, 0.9635], ["B", 0.4425, 0.1235, 0.6594], ["O", 0.066, 0.3806, 0.6828], ["O", 0.1527, 0.6568, 0.9187], ["B", 0.5928, 0.678, 0.6611], ["B", 0.1011, 0.1284, 0.7884], ["B", 0.8331, 0.5401, 0.7156], ["O", 0.9893, 0.4891, 0.6457], ["O", 0.0356, 0.0326, 0.6488], ["O", 0.2831, 0.0352, 0.7325], ["Si", 0.733, 0.7632, 0.9402], ["O", 0.1849, 0.3037, 0.9647], ["O", 0.8369, 0.2117, 0.9628], ["B", 0.0531, 0.4938, 0.6726], ["Si", 0.2496, 0.7628, 0.6692], ["B", 0.9879, 0.9147, 0.9162], ["O", 0.4118, 0.1175, 0.8324], ["O", 0.6693, 0.3269, 0.9626], ["O", 0.9062, 0.8565, 0.6852], ["Si", 0.9271, 0.1761, 0.8176], ["Si", 0.1978, 0.5796, 0.9438], ["B", 0.3179, 0.4144, 0.9441], ["O", 0.6441, 0.6702, 0.8557], ["O", 0.037, 0.2127, 0.7896], ["O", 0.6194, 0.6979, 0.6908], ["O", 0.467, 0.8737, 0.9196], ["O", 0.3855, 0.9054, 0.8095], ["O", 0.2669, 0.2821, 0.7389], ["O", 0.311, 0.4526, 0.696], ["O", 0.3006, 0.2908, 0.9239], ["Si", 0.4031, 0.0234, 0.7129], ["Si", 0.172, 0.1455, 0.947], ["O", 0.5456, 0.1361, 0.7895], ["O", 0.7105, 0.6626, 0.7805], ["Si", 0.8117, 0.72, 0.7515], ["O", 0.1452, 0.6792, 0.7644], ["O", 0.2651, 0.491, 0.9283], ["O", 0.6517, 0.8057, 0.645], ["O", 0.4926, 0.0379, 0.6462], ["Si", 0.3497, 0.283, 0.8886], ["Si", 0.751, 0.2685, 0.9405], ["O", 0.212, 0.3513, 0.648], ["B", 0.0238, 0.6621, 0.7512], ["Si", 0.4499, 0.801, 0.801], ["Si", 0.7049, 0.1651, 0.7344], ["B", 0.7659, 0.4907, 0.6604], ["O", 0.4921, 0.5416, 0.8136], ["O", 0.1594, 0.8274, 0.9624], ["O", 0.7764, 0.0973, 0.7563], ["O", 0.4684, 0.9761, 0.8728], ["O", 0.8051, 0.6867, 0.9613], ["O", 0.749, 0.4016, 0.8088], ["Si", 0.6108, 0.5771, 0.8862], ["Si", 0.8059, 0.3606, 0.839], ["O", 0.8033, 0.4781, 0.6883], ["O", 0.0495, 0.4981, 0.9644], ["O", 0.3394, 0.8704, 0.6956], ["O", 0.5203, 0.5444, 0.6474], ["O", 0.536, 0.0416, 0.7322], ["O", 0.8791, 0.4829, 0.8646], ["B", 0.1989, 0.3934, 0.6763], ["O", 0.3585, 0.1676, 0.645], ["O", 0.8537, 0.8946, 0.92], ["O", 0.8334, 0.3885, 0.9146], ["O", 0.5073, 0.9966, 0.9658], ["O", 0.3276, 0.6533, 0.7859], ["O", 0.718, 0.3083, 0.7509], ["O", 0.7482, 0.5896, 0.727], ["O", 0.4472, 0.4787, 0.9619], ["B", 0.5436, 0.9942, 0.937], ["O", 0.2026, 0.503, 0.7447], ["O", 0.1684, 0.1187, 0.8139], ["O", 0.7606, 0.9905, 0.6912], ["O", 0.109, 0.0501, 0.9163], ["O", 0.6408, 0.1201, 0.9231], ["B", 0.5492, 0.6571, 0.8333], ["O", 0.5807, 0.8812, 0.7769], ["Si", 0.1832, 0.1102, 0.733], ["B", 0.4027, 0.9183, 0.8988], ["B", 0.0187, 0.99, 0.6782], ["O", 0.1062, 0.0829, 0.7001], ["O", 0.3326, 0.6998, 0.6478], ["B", 0.4428, 0.0512, 0.8098], ["O", 0.1812, 0.8354, 0.647], ["O", 0.8164, 0.1576, 0.6505], ["O", 0.6133, 0.6614, 0.9163], ["O", 0.7914, 0.847, 0.7366], ["O", 0.8154, 0.624, 0.6465], ["O", 0.7697, 0.0436, 0.808], ["O", 0.4633, 0.1531, 0.6887], ["B", 0.7845, 0.1203, 0.6804], ["B", 0.2232, 0.6094, 0.7645], ["O", 0.0223, 0.0325, 0.9663], ["Si", 0.3116, 0.4482, 0.7327], ["Si", 0.7642, 0.8476, 0.7011], ["O", 0.7133, 0.5098, 0.8945], ["O", 0.9942, 0.1286, 0.8451], ["O", 0.2828, 0.9261, 0.907], ["O", 0.4623, 0.5436, 0.7509]]}, "structure_after_r2scan": {"lattice_angstrom": [[9.228, 5.328, 0.0], [-9.228, 5.328, 0.0], [0.0, 0.0, 44.845]], "sites_fractional": [["Si", 0.9996, 0.4966, 0.6097], ["Si", 0.1681, 0.8333, 0.6106], ["Si", 0.0052, 0.0029, 0.6131], ["Si", 0.1744, 0.3365, 0.6123], ["Si", 0.3342, 0.6736, 0.6111], ["Si", 0.3371, 0.1681, 0.6095], ["Si", 0.5034, 0.5083, 0.6112], ["Si", 0.6668, 0.8308, 0.6095], ["Si", 0.4999, 0.0074, 0.6102], ["Si", 0.6695, 0.3388, 0.6094], ["Si", 0.8314, 0.6598, 0.6105], ["Si", 0.831, 0.1641, 0.6141], ["C", 0.1659, 0.6661, 0.5967], ["C", 0.3319, 0.9996, 0.5956], ["C", 0.1694, 0.1684, 0.5977], ["C", 0.3355, 0.5059, 0.5977], ["C", 0.5019, 0.8389, 0.5974], ["C", 0.5014, 0.3388, 0.597], ["C", 0.67, 0.6673, 0.5957], ["C", 0.8359, 0.0009, 0.599], ["C", 0.6698, 0.1701, 0.5975], ["C", 0.8368, 0.4998, 0.5952], ["C", 0.9995, 0.833, 0.599], ["C", 0.0015, 0.3291, 0.5988], ["Si", 0.1665, 0.6664, 0.5548], ["Si", 0.3328, 0.9995, 0.5544], ["Si", 0.1668, 0.1669, 0.5553], ["Si", 0.3336, 0.5011, 0.5553], ["Si", 0.4999, 0.8344, 0.555], ["Si", 0.5002, 0.3349, 0.5549], ["Si", 0.6673, 0.6663, 0.5544], ["Si", 0.8343, 0.0006, 0.5558], ["Si", 0.6678, 0.1673, 0.5552], ["Si", 0.8339, 0.5, 0.5542], ["Si", 0.9996, 0.8333, 0.5556], ["Si", 0.9999, 0.3316, 0.5557], ["C", 0.1667, 0.5, 0.541], ["C", 0.3333, 0.8333, 0.541], ["C", 0.1667, 1.0, 0.541], ["C", 0.3333, 0.3333, 0.541], ["C", 0.5, 0.6667, 0.541], ["C", 0.5, 0.1667, 0.541], ["C", 0.6667, 0.5, 0.541], ["C", 0.8333, 0.8333, 0.541], ["C", 0.6667, 1.0, 0.541], ["C", 0.8333, 0.3333, 0.541], ["C", 0.0, 0.6667, 0.541], ["C", 0.0, 0.1667, 0.541], ["Si", 0.1667, 0.5, 0.4988], ["Si", 0.3333, 0.8333, 0.4988], ["Si", 0.1667, 1.0, 0.4988], ["Si", 0.3333, 0.3333, 0.4988], ["Si", 0.5, 0.6667, 0.4988], ["Si", 0.5, 0.1667, 0.4988], ["Si", 0.6667, 0.5, 0.4988], ["Si", 0.8333, 0.8333, 0.4988], ["Si", 0.6667, 1.0, 0.4988], ["Si", 0.8333, 0.3333, 0.4988], ["Si", 0.0, 0.6667, 0.4988], ["Si", 0.0, 0.1667, 0.4988], ["C", 0.1667, 0.6667, 0.4847], ["C", 0.3333, 0.0, 0.4847], ["C", 0.1667, 0.1667, 0.4847], ["C", 0.3333, 0.5, 0.4847], ["C", 0.5, 0.8333, 0.4847], ["C", 0.5, 0.3333, 0.4847], ["C", 0.6667, 0.6667, 0.4847], ["C", 0.8333, 0.0, 0.4847], ["C", 0.6667, 0.1667, 0.4847], ["C", 0.8333, 0.5, 0.4847], ["C", 0.0, 0.8333, 0.4847], ["C", 0.0, 0.3333, 0.4847], ["Si", 0.1667, 0.6667, 0.4426], ["Si", 0.3333, 0.0, 0.4426], ["Si", 0.1667, 0.1667, 0.4426], ["Si", 0.3333, 0.5, 0.4426], ["Si", 0.5, 0.8333, 0.4426], ["Si", 0.5, 0.3333, 0.4426], ["Si", 0.6667, 0.6667, 0.4426], ["Si", 0.8333, 0.0, 0.4426], ["Si", 0.6667, 0.1667, 0.4426], ["Si", 0.8333, 0.5, 0.4426], ["Si", 0.0, 0.8333, 0.4426], ["Si", 0.0, 0.3333, 0.4426], ["C", 1.0, 0.5, 0.4287], ["C", 0.1667, 0.8333, 0.4287], ["C", 0.0, 0.0, 0.4287], ["C", 0.1667, 0.3333, 0.4287], ["C", 0.3333, 0.6667, 0.4287], ["C", 0.3333, 0.1667, 0.4287], ["C", 0.5, 0.5, 0.4287], ["C", 0.6667, 0.8333, 0.4287], ["C", 0.5, 1.0, 0.4287], ["C", 0.6667, 0.3333, 0.4287], ["C", 0.8333, 0.6667, 0.4287], ["C", 0.8333, 0.1667, 0.4287], ["Si", 1.0, 0.5, 0.3865], ["Si", 0.1667, 0.8333, 0.3865], ["Si", 0.0, 0.0, 0.3865], ["Si", 0.1667, 0.3333, 0.3865], ["Si", 0.3333, 0.6667, 0.3865], ["Si", 0.3333, 0.1667, 0.3865], ["Si", 0.5, 0.5, 0.3865], ["Si", 0.6667, 0.8333, 0.3865], ["Si", 0.5, 1.0, 0.3865], ["Si", 0.6667, 0.3333, 0.3865], ["Si", 0.8333, 0.6667, 0.3865], ["Si", 0.8333, 0.1667, 0.3865], ["C", 0.1667, 0.6667, 0.3724], ["C", 0.3333, 0.0, 0.3724], ["C", 0.1667, 0.1667, 0.3724], ["C", 0.3333, 0.5, 0.3724], ["C", 0.5, 0.8333, 0.3724], ["C", 0.5, 0.3333, 0.3724], ["C", 0.6667, 0.6667, 0.3724], ["C", 0.8333, 0.0, 0.3724], ["C", 0.6667, 0.1667, 0.3724], ["C", 0.8333, 0.5, 0.3724], ["C", 0.0, 0.8333, 0.3724], ["C", 0.0, 0.3333, 0.3724], ["H", 0.1667, 0.6667, 0.3486], ["H", 0.3333, 0.0, 0.3486], ["H", 0.1667, 0.1667, 0.3486], ["H", 0.3333, 0.5, 0.3486], ["H", 0.5, 0.8333, 0.3486], ["H", 0.5, 0.3333, 0.3486], ["H", 0.6667, 0.6667, 0.3486], ["H", 0.8333, 0.0, 0.3486], ["H", 0.6667, 0.1667, 0.3486], ["H", 0.8333, 0.5, 0.3486], ["H", 0.0, 0.8333, 0.3486], ["H", 0.0, 0.3333, 0.3486], ["Si", 0.0086, 0.4988, 0.9997], ["Si", 0.163, 0.8301, 0.9991], ["Si", 0.0003, 0.003, 0.0017], ["Si", 0.166, 0.3251, 0.002], ["Si", 0.3316, 0.6691, 0.0021], ["Si", 0.3287, 0.1581, 0.001], ["Si", 0.4867, 0.4928, 0.9979], ["Si", 0.6634, 0.8302, 0.9999], ["Si", 0.5001, 0.9974, 0.0016], ["Si", 0.665, 0.3309, 0.999], ["Si", 0.826, 0.6674, 0.9977], ["Si", 0.8317, 0.1714, 0.9992], ["C", 0.1646, 0.6675, 0.015], ["C", 0.3313, 0.9943, 0.0141], ["C", 0.1673, 0.1638, 0.0166], ["C", 0.3279, 0.4979, 0.0143], ["C", 0.5006, 0.832, 0.0149], ["C", 0.4974, 0.3309, 0.0123], ["C", 0.6585, 0.6601, 0.013], ["C", 0.83, 0.0008, 0.0129], ["C", 0.6654, 0.1669, 0.0145], ["C", 0.8356, 0.5011, 0.0108], ["C", 0.9959, 0.8313, 0.0129], ["C", 0.0004, 0.3297, 0.0142], ["Si", 0.1659, 0.667, 0.0565], ["Si", 0.3326, 0.9986, 0.0562], ["Si", 0.1669, 0.1663, 0.0573], ["Si", 0.3325, 0.4995, 0.0563], ["Si", 0.5004, 0.833, 0.0565], ["Si", 0.4997, 0.3332, 0.0554], ["Si", 0.6646, 0.6648, 0.0555], ["Si", 0.8324, 0.0005, 0.0557], ["Si", 0.6667, 0.1668, 0.0562], ["Si", 0.8342, 0.5008, 0.0549], ["Si", 0.9991, 0.8324, 0.0556], ["Si", 0.0001, 0.3324, 0.0563], ["C", 0.1667, 0.5, 0.0701], ["C", 0.3333, 0.8333, 0.0701], ["C", 0.1667, 1.0, 0.0701], ["C", 0.3333, 0.3333, 0.0701], ["C", 0.5, 0.6667, 0.0701], ["C", 0.5, 0.1667, 0.0701], ["C", 0.6667, 0.5, 0.0701], ["C", 0.8333, 0.8333, 0.0701], ["C", 0.6667, 1.0, 0.0701], ["C", 0.8333, 0.3333, 0.0701], ["C", 0.0, 0.6667, 0.0701], ["C", 0.0, 0.1667, 0.0701], ["Si", 0.1667, 0.5, 0.1123], ["Si", 0.3333, 0.8333, 0.1123], ["Si", 0.1667, 1.0, 0.1123], ["Si", 0.3333, 0.3333, 0.1123], ["Si", 0.5, 0.6667, 0.1123], ["Si", 0.5, 0.1667, 0.1123], ["Si", 0.6667, 0.5, 0.1123], ["Si", 0.8333, 0.8333, 0.1123], ["Si", 0.6667, 1.0, 0.1123], ["Si", 0.8333, 0.3333, 0.1123], ["Si", 0.0, 0.6667, 0.1123], ["Si", 0.0, 0.1667, 0.1123], ["C", 0.1667, 0.6667, 0.1264], ["C", 0.3333, 0.0, 0.1264], ["C", 0.1667, 0.1667, 0.1264], ["C", 0.3333, 0.5, 0.1264], ["C", 0.5, 0.8333, 0.1264], ["C", 0.5, 0.3333, 0.1264], ["C", 0.6667, 0.6667, 0.1264], ["C", 0.8333, 0.0, 0.1264], ["C", 0.6667, 0.1667, 0.1264], ["C", 0.8333, 0.5, 0.1264], ["C", 0.0, 0.8333, 0.1264], ["C", 0.0, 0.3333, 0.1264], ["Si", 0.1667, 0.6667, 0.1684], ["Si", 0.3333, 0.0, 0.1684], ["Si", 0.1667, 0.1667, 0.1684], ["Si", 0.3333, 0.5, 0.1684], ["Si", 0.5, 0.8333, 0.1684], ["Si", 0.5, 0.3333, 0.1684], ["Si", 0.6667, 0.6667, 0.1684], ["Si", 0.8333, 0.0, 0.1684], ["Si", 0.6667, 0.1667, 0.1684], ["Si", 0.8333, 0.5, 0.1684], ["Si", 0.0, 0.8333, 0.1684], ["Si", 0.0, 0.3333, 0.1684], ["C", 1.0, 0.5, 0.1824], ["C", 0.1667, 0.8333, 0.1824], ["C", 0.0, 0.0, 0.1824], ["C", 0.1667, 0.3333, 0.1824], ["C", 0.3333, 0.6667, 0.1824], ["C", 0.3333, 0.1667, 0.1824], ["C", 0.5, 0.5, 0.1824], ["C", 0.6667, 0.8333, 0.1824], ["C", 0.5, 1.0, 0.1824], ["C", 0.6667, 0.3333, 0.1824], ["C", 0.8333, 0.6667, 0.1824], ["C", 0.8333, 0.1667, 0.1824], ["Si", 1.0, 0.5, 0.2246], ["Si", 0.1667, 0.8333, 0.2246], ["Si", 0.0, 0.0, 0.2246], ["Si", 0.1667, 0.3333, 0.2246], ["Si", 0.3333, 0.6667, 0.2246], ["Si", 0.3333, 0.1667, 0.2246], ["Si", 0.5, 0.5, 0.2246], ["Si", 0.6667, 0.8333, 0.2246], ["Si", 0.5, 1.0, 0.2246], ["Si", 0.6667, 0.3333, 0.2246], ["Si", 0.8333, 0.6667, 0.2246], ["Si", 0.8333, 0.1667, 0.2246], ["C", 0.1667, 0.6667, 0.2386], ["C", 0.3333, 0.0, 0.2386], ["C", 0.1667, 0.1667, 0.2386], ["C", 0.3333, 0.5, 0.2386], ["C", 0.5, 0.8333, 0.2386], ["C", 0.5, 0.3333, 0.2386], ["C", 0.6667, 0.6667, 0.2386], ["C", 0.8333, 0.0, 0.2386], ["C", 0.6667, 0.1667, 0.2386], ["C", 0.8333, 0.5, 0.2386], ["C", 0.0, 0.8333, 0.2386], ["C", 0.0, 0.3333, 0.2386], ["H", 0.1667, 0.6667, 0.2625], ["H", 0.3333, 0.0, 0.2625], ["H", 0.1667, 0.1667, 0.2625], ["H", 0.3333, 0.5, 0.2625], ["H", 0.5, 0.8333, 0.2625], ["H", 0.5, 0.3333, 0.2625], ["H", 0.6667, 0.6667, 0.2625], ["H", 0.8333, 0.0, 0.2625], ["H", 0.6667, 0.1667, 0.2625], ["H", 0.8333, 0.5, 0.2625], ["H", 0.0, 0.8333, 0.2625], ["H", 0.0, 0.3333, 0.2625], ["O", 0.4453, 0.4407, 0.8808], ["O", 0.9478, 0.5449, 0.731], ["O", 0.0865, 0.0332, 0.7638], ["Si", 0.5, 0.1254, 0.8632], ["B", 0.8088, 0.452, 0.8916], ["Si", 0.1496, 0.7983, 0.9264], ["O", 0.9647, 0.7362, 0.7613], ["O", 0.5285, 0.3592, 0.7773], ["Si", 0.5358, 0.5136, 0.7809], ["O", 0.124, 0.619, 0.6865], ["O", 0.9229, 0.308, 0.8274], ["O", 0.5086, 0.7467, 0.8306], ["B", 0.7087, 0.998, 0.7806], ["B", 0.1291, 0.1348, 0.8422], ["O", 0.2265, 0.1918, 0.8646], ["O", 0.3257, 0.6803, 0.9662], ["O", 0.7749, 0.2013, 0.7013], ["Si", 0.6349, 0.2956, 0.7821], ["O", 0.6708, 0.2162, 0.8558], ["O", 0.2999, 0.1317, 0.9653], ["O", 0.4535, 0.2024, 0.8885], ["O", 0.0045, 0.7895, 0.9131], ["O", 0.6775, 0.3587, 0.6457], ["O", 0.6627, 0.8247, 0.9633], ["B", 0.4415, 0.1194, 0.6596], ["O", 0.0626, 0.3751, 0.6828], ["O", 0.1524, 0.6519, 0.9185], ["B", 0.593, 0.6753, 0.6611], ["B", 0.0973, 0.1081, 0.7892], ["B", 0.8298, 0.5309, 0.7159], ["O", 0.9862, 0.4858, 0.6458], ["O", 0.0307, 0.0228, 0.6493], ["O", 0.2856, 0.0265, 0.7335], ["Si", 0.732, 0.7574, 0.9402], ["O", 0.1858, 0.3008, 0.9646], ["O", 0.8358, 0.2071, 0.9631], ["B", 0.0498, 0.4888, 0.6726], ["Si", 0.2471, 0.7569, 0.669], ["B", 0.9876, 0.9085, 0.9162], ["O", 0.4129, 0.1085, 0.8326], ["O", 0.6692, 0.3228, 0.9625], ["O", 0.9088, 0.8452, 0.6863], ["Si", 0.9283, 0.1657, 0.8182], ["Si", 0.1967, 0.5744, 0.9437], ["B", 0.3174, 0.4101, 0.9443], ["O", 0.6429, 0.6566, 0.8554], ["O", 0.0383, 0.1973, 0.7904], ["O", 0.6205, 0.6942, 0.6909], ["O", 0.4675, 0.8677, 0.9201], ["O", 0.3854, 0.894, 0.8103], ["O", 0.2587, 0.2676, 0.7401], ["O", 0.3041, 0.439, 0.6969], ["O", 0.2996, 0.2845, 0.9239], ["Si", 0.4035, 0.0156, 0.713], ["Si", 0.171, 0.1412, 0.9472], ["O", 0.5434, 0.1234, 0.7895], ["O", 0.7006, 0.6498, 0.7812], ["Si", 0.8042, 0.7058, 0.7526], ["O", 0.1306, 0.6549, 0.7677], ["O", 0.2643, 0.4861, 0.9282], ["O", 0.6515, 0.8035, 0.6453], ["O", 0.4923, 0.0351, 0.6463], ["Si", 0.3499, 0.2731, 0.8889], ["Si", 0.7504, 0.263, 0.9407], ["O", 0.21, 0.3474, 0.6481], ["B", 0.0141, 0.6438, 0.7532], ["Si", 0.4489, 0.7896, 0.8012], ["Si", 0.7046, 0.1555, 0.7346], ["B", 0.7644, 0.4875, 0.6603], ["O", 0.4841, 0.5237, 0.8143], ["O", 0.1555, 0.8218, 0.9624], ["O", 0.7759, 0.0892, 0.7569], ["O", 0.4666, 0.966, 0.8729], ["O", 0.8043, 0.6823, 0.9614], ["O", 0.7467, 0.3886, 0.8087], ["Si", 0.6107, 0.5669, 0.8863], ["Si", 0.8056, 0.3497, 0.8389], ["O", 0.8038, 0.476, 0.6881], ["O", 0.0492, 0.4943, 0.9644], ["O", 0.3378, 0.8636, 0.6955], ["O", 0.5183, 0.5421, 0.6475], ["O", 0.5368, 0.0306, 0.7317], ["O", 0.8774, 0.4727, 0.8643], ["B", 0.1948, 0.3858, 0.6764], ["O", 0.3583, 0.1649, 0.6454], ["O", 0.8536, 0.8888, 0.9201], ["O", 0.8349, 0.381, 0.9145], ["O", 0.5057, 0.9929, 0.9659], ["O", 0.3272, 0.6436, 0.7857], ["O", 0.7141, 0.2972, 0.7509], ["O", 0.7419, 0.5753, 0.7281], ["O", 0.447, 0.4753, 0.9619], ["B", 0.5427, 0.9892, 0.9373], ["O", 0.1949, 0.4871, 0.7459], ["O", 0.1596, 0.0936, 0.815], ["O", 0.7738, 0.9882, 0.6915], ["O", 0.1089, 0.0434, 0.9167], ["O", 0.6391, 0.115, 0.9232], ["B", 0.5454, 0.642, 0.8335], ["O", 0.5805, 0.8723, 0.7774], ["Si", 0.1813, 0.0967, 0.7336], ["B", 0.4024, 0.9107, 0.8992], ["B", 0.0193, 0.9793, 0.6784], ["O", 0.1089, 0.0704, 0.7003], ["O", 0.3301, 0.6947, 0.6478], ["B", 0.4424, 0.0397, 0.8102], ["O", 0.1797, 0.8311, 0.6472], ["O", 0.8158, 0.1517, 0.6506], ["O", 0.615, 0.6544, 0.916], ["O", 0.7907, 0.836, 0.7372], ["O", 0.8119, 0.6204, 0.6465], ["O", 0.7706, 0.034, 0.8084], ["O", 0.4615, 0.1464, 0.6892], ["B", 0.789, 0.1148, 0.6804], ["B", 0.2157, 0.593, 0.7658], ["O", 0.0205, 0.0318, 0.9662], ["Si", 0.304, 0.4332, 0.7334], ["Si", 0.7676, 0.8405, 0.7015], ["O", 0.7128, 0.4997, 0.8947], ["O", 0.995, 0.1209, 0.8461], ["O", 0.2842, 0.9208, 0.9076], ["O", 0.455, 0.5279, 0.7514]]}, "definitions": "The barrier for holes is the channel's valence edge less the insulator's, and that for electrons is the insulator's conduction edge less the channel's. By our own rule, the glass's valence edge passes over one filled level for every 20 anions, which in oxides usually puts it 0.2 to 0.7 eV under the highest, and with nitrogen can put it further. Its conduction edge passes over up to as many empty levels that are spread over fewer than ten atoms.", "run_times": ["r²SCAN and HSE06 on the channel's crystal (8 atoms): 8 s on 16 vCPUs (Intel Xeon).", "melt, quench and vibrations of the glass with PET-MAD, 6 runs (121 atoms): 1,122 to 1,188 s each on 4 vCPUs (Intel Xeon).", "r²SCAN relaxation of the glass in the DFT code, 6 runs (121 atoms): 136 to 361 s each on 16 vCPUs (AMD EPYC, Intel Xeon).", "levels of the glass in the DFT code, once with HSE06 and twice with dielectric-dependent PBE0, 6 runs (121 atoms): 180 to 384 s each on 16 vCPUs (AMD EPYC, Intel Xeon).", "melt and quench of the insulator on the channel with PET-MAD, 10 runs (290 atoms): 1,179 to 2,809 s each on 16 vCPUs (AMD EPYC).", "r²SCAN relaxation of the stack in the DFT code, 10 runs (386 atoms): 188 to 384 s each on 16 vCPUs (AMD EPYC, Intel Xeon)."]}